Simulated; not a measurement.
{"formula": "La2Pd4CuAs3", "space_group": "P-4m2", "property": "orbital make-up of the electronic states", "method": {"name": "r²SCAN, with Löwdin's projections of the states", "program": "our DFT code", "known_error": "In our tests on 61 crystals, our DFT code and VASP agreed within 0.05 eV on a centre and 1 point on a share nine times in ten, but another choice of orbitals often changes a share by 10 to 60% of itself, and typically moves a centre by 0.1 eV, or by 0.3 for an early metal's d and 0.7 for a metal's p."}, "notes": ["Our DFT code projects the states on free atoms' orbitals, made orthogonal by Löwdin's method, and our own script averages over energy, so counts and shares are approximate.", "A shell's centre is the mean energy of the middle 80% of its filled states, over all its element's atoms, and its marks are the means around their 10% and 90% points. Its count includes its share of the bonds, so a formally empty shell has one too.", "Energies are from the Fermi level, and states are counted down to −12 eV, or −17 for La 5d, As 4s and As 4p. A shell may have gaps between its marks, so its centre is a mean and needn't be a level. Weight in a distant band can pull a mark far out, and the centre too.", "Densities of states are of both spins, and are converged to about 5%, except beside narrow peaks and in dips. Those at the Fermi level are averaged over about 0.1 eV, so beside a steep edge they take in its tail.", "The rest of the states lies in shells that aren't named, such as most elements' outer s, or in no orbital, as between the atoms. Most metals' empty p shells aren't projected on, so their neighbours' counts and shares take in part of that weight.", "The d shell of La is wide enough to take in part of the neighbours' states, so its weight in the filled states and at the Fermi level can be too high.", "The f shell of La is empty in the free atom, so its count is mixed in from other states, and its weight in the filled states and at the Fermi level depends much on the projection."], "values": {"filled_shells": {"La 5d": {"electrons_per_atom": 2.1, "centre_eV": -2.69, "lower_mark_eV": null, "upper_mark_eV": -0.4}, "La 4f": {"electrons_per_atom": 0.2, "centre_eV": -2.06, "lower_mark_eV": -5.0, "upper_mark_eV": -0.2}, "Pd 4d": {"electrons_per_atom": 9.3, "centre_eV": -3.47, "lower_mark_eV": -5.2, "upper_mark_eV": -1.5}, "Cu 3d": {"electrons_per_atom": 9.8, "centre_eV": -2.63, "lower_mark_eV": -4.1, "upper_mark_eV": -1.6}, "As 4s": {"electrons_per_atom": 1.6, "centre_eV": -11.7, "lower_mark_eV": -12.1, "upper_mark_eV": -6.8}, "As 4p": {"electrons_per_atom": 3.7, "centre_eV": -3.76, "lower_mark_eV": -5.8, "upper_mark_eV": -0.7}}, "states_at_the_fermi_level_per_eV_per_atom": 0.36, "mean_states_per_eV_per_atom_in_ranges_from_the_fermi_level": {"−1.5 to 0 eV": 0.61, "−0.3 to 0 eV": 0.47, "0 to 0.3 eV": 0.36, "0 to 1.5 eV": 0.37}, "shares_at_the_fermi_level_percent": {"As 4p": 29, "Pd 4d": 28, "La 5d": 23, "La 4f": 5, "Cu 3d": 2, "As 4s": 2, "the rest": 10}, "states_at_the_fermi_level_per_eV_per_atom_of_its_element": {"La 5d": 0.42, "La 4f": 0.086, "Pd 4d": 0.25, "Cu 3d": 0.088, "As 4s": 0.022, "As 4p": 0.34}}, "structure": {"cell": {"a": 4.375, "c": 10.013}, "sites": [["La", "2g", 0, 0.5, 0.2481], ["Pd", "1a", 0, 0, 0], ["Pd", "1b", 0.5, 0.5, 0], ["Pd", "2g", 0, 0.5, 0.6176], ["Cu", "1c", 0.5, 0.5, 0.5], ["As", "1d", 0, 0, 0.5], ["As", "2g", 0, 0.5, 0.8637]], "relaxed_in": "r²SCAN", "starting_structure": "a calculated one from the Alexandria database"}, "ground_state": {"method": "r²SCAN", "program": "our DFT code", "energy_above_hull_meV_per_atom": 40, "magnetic_order": "none"}, "notes_on_the_results": {"notes": ["Part of La 5d lies far down, among the s bands, which pull its lower mark down to −7.8 eV, so that isn't given as a value.", "Within 1.5 eV of the Fermi level the density of states, per eV and atom and averaged over about 0.1 eV, is highest (0.69) at −0.75 eV. Within 1.5 eV of the Fermi level it is lowest (0.30) at +1.40 eV."]}, "run_times": {"this_property": ["Our DFT code, r²SCAN single point with density of states (10 atoms, 256 k-points, 1,575-point k-mesh for the density of states): 35 s on 16 vCPUs (AMD EPYC)."]}}